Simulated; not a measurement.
{"formula": "Sc9Ni5Ge8", "space_group": "Immm", "property": "a calculation that gave no result", "of": {"calculation": "the Raman spectrum"}, "method": {"name": "the Raman spectrum, for the crystal as relaxed in r²SCAN", "program": "dft"}, "structure": {"cell": {"a": 3.926, "b": 8.983, "c": 21.049}, "sites": [["Sc", "2a", 0, 0, 0], ["Sc", "4j", 0.5, 0, 0.2253], ["Sc", "4j", 0.5, 0, 0.3884], ["Sc", "8l", 0, 0.2995, 0.4145], ["Ni", "2c", 0.5, 0.5, 0], ["Ni", "8l", 0, 0.2261, 0.1946], ["Ge", "4g", 0, 0.3223, 0], ["Ge", "4i", 0, 0, 0.1323], ["Ge", "8l", 0, 0.1402, 0.305]], "relaxed_in": "r²SCAN", "starting_structure": "a calculated one from the Materials Project"}, "ground_state": {"method": "r²SCAN", "program": "dft", "energy_above_hull_meV_per_atom": 61, "magnetic_order": "none"}, "notes_on_the_results": {"notes": ["It was stopped before it finished."]}, "run_times": {"this_calculation": ["r²SCAN DFPT Γ-point phonons with their ground state, unfinished (22 atoms, 320 k-points): 7.5 h on 16 vCPUs (Intel Xeon)."]}}